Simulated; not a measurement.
{"material": "amorphous SiO₂/largely crystalline HfO₂ with an oxide layer of 50% Al and 50% P", "family": "dipole layers between amorphous silica and largely crystalline hafnia", "design": {"dopant": "P", "codopant": "Al", "share": 50}, "added_cations_1e14_per_cm2": {"Al": 3.63, "P": 3.63}, "method": "Learned potentials made this structure. NEP89 quenched the two films, and PET-MAD relaxed them, and then, with every mass set to 25 u, melted the middle of the stack at 5000 K, held it at 3200 K for 4.5 ps, cooled it to 1400 K in 9 ps and then to 100 K, and relaxed it. r²SCAN at 500 eV (PAW, Γ point, dipole correction) then relaxed it for up to 12 steps, towards 0.12 eV/Å. Atoms tagged 0 stayed where the potentials put them, and those tagged 2 moved as one body. The undoped stacks' and crystalline oxides' values were calculated beforehand in the DFT code, with the same PAW files. A threshold shift is the vacuum step of a blank, which is the same stack with a layer of HfO₂, less this stack's. In trials with P alone, no chain of bonds joined the silica to the hafnia in 3 of 16 cells. The shift of such a cell is that of two separate faces with the oxide between them, and not of a bonded gate stack.", "check_against_measurements": "This method missed its check: for six elements, differences between mean shifts were 0.32 V off, where 0.25 was allowed and predicting no change gives 0.44. That supports a large change's direction, and not its size. The other quantities are unchecked. Measured with Al alone, in other stacks: +40 mV for each 10¹⁴/cm² (Suarez-Segovia et al., IEEE Electron Device Letters), and +0.12 V for 0.56 nm of its oxide (Zheng et al., IEEE Transactions on Electron Devices, 2022). No measured shift was compared for P.", "limits": "There is no silicon channel, gate metal or fixed charge, and the layer was put at the interface by hand. The potentials have no explicit long-range electrostatics. PET-MAD's energies favour large dipoles more than r²SCAN's do, so it probably exaggerates differences between layers. The slab's free faces can set its gap. The melt's height is fixed by an assumed volume for each oxide, which the added thickness mostly repeats.", "note": "This is one small glass. Its step scatters from glass to glass by 0.6 to 1.2 V, depending on the layer, so only the mean of many is a prediction. A state's shares are as the DFT code divides it among the atoms, and another division would give other shares.", "zero_of_the_shifts": "The blank only adds HfO₂ to HfO₂, which should shift nothing, yet its vacuum step lies 0.26 ± 0.05 V from that of the stack with no layer, for an unknown cause. So the zero of these shifts is unsure by about that much, and those from the blank were mostly more negative than the measured ones. This layer's mean shift is negative from the blank and positive from the stack with no layer, so the calculation doesn't show which way it moves a threshold.", "threshold_shift_of_all_cells_V": {"mean": -0.025, "standard_error": 0.11, "cells": 124, "mean_from_the_stack_with_no_layer": 0.246}, "r2SCAN": {"vacuum_step_hafnia_less_silica_eV": -2.516, "slab_gap_eV": 3.713, "highest_filled_state_shares": {"O": 0.97, "Si": 0.03, "Hf": 0.0, "Al": 0.0, "P": 0.0}, "lowest_empty_state_shares": {"O": 0.41, "Si": 0.0, "Hf": 0.59, "Al": 0.0, "P": 0.0}, "threshold_shift_V": 1.55, "largest_force_left_eV_per_angstrom": 0.116, "dopants": {"Al": {"effective_coordination_number": 4.25, "oxygen_bond_angstrom": 1.779, "share_of_its_oxygens_on_Si": 0.06, "share_of_its_oxygens_on_Hf": 0.56}, "P": {"effective_coordination_number": 3.98, "oxygen_bond_angstrom": 1.53, "share_of_its_oxygens_on_Si": 0.25, "share_of_its_oxygens_on_Hf": 0.31}}, "Si_O_Si_bridges": 43, "oxygens_on_one_Si": 10, "O_O_bonds": 0}, "HSE06_on_that_structure": {"vacuum_step_hafnia_less_silica_eV": -2.659, "slab_gap_eV": 4.798}, "structure_from_the_learned_potentials": {"cell_angstrom": [10.5, 10.5, 29.0], "elements": "O Si Si Si O O O Si O O O O O O O Si O O Si Si O O Si O O Si O O Si O Si O Si O Si O O O Si O O O O O Si Si O O O Si O O O O Si O O Si O O O O O Si O Si O Si Si Si O O O O Hf O O O Hf Hf O Hf O Hf Hf O O Hf O O O O Hf O O O O Hf Hf O O O Hf O O Hf O O O O Hf O Hf Hf O O Hf Hf Hf O O O O O O O O O Hf O O Hf Hf Hf Hf O O O O Hf O O O O O Al O Al O O O O O O O O O O Al O P Al O O P O P P", "tags": "000101011001010100111011011100010111100000010000100101010111101011000101121212111112222212121112122222221121222112121211212212111121221211222111111111111111111111111111", "positions_angstrom": [[7.743, 0.365, 5.347], [9.655, 6.299, 7.965], [7.18, 1.645, 6.222], [8.421, 5.771, 10.708], [1.966, 5.513, 5.549], [2.592, 4.208, 9.326], [10.245, 7.582, 7.18], [2.477, 9.322, 10.112], [1.414, 10.444, 10.643], [6.762, 8.245, 5.152], [7.498, 1.3, 7.8], [8.018, 1.747, 11.45], [8.402, 5.485, 7.315], [3.954, 9.832, 13.0], [0.429, 5.288, 7.887], [9.243, 2.8, 11.374], [3.124, 0.401, 6.573], [3.268, 7.054, 7.311], [9.604, 6.484, 13.465], [2.938, 3.783, 10.836], [7.381, 10.252, 9.869], [9.973, 4.476, 5.595], [5.182, 5.883, 10.918], [4.781, 6.96, 12.028], [5.882, 6.712, 7.14], [1.781, 5.001, 13.388], [9.086, 6.557, 11.966], [5.404, 1.255, 11.165], [1.796, 0.036, 7.443], [5.55, 1.588, 6.022], [4.544, 6.226, 7.898], [2.177, 8.025, 11.032], [3.195, 3.532, 7.99], [9.093, 6.569, 9.457], [9.438, 2.59, 14.44], [9.633, 3.06, 12.927], [6.808, 5.749, 10.811], [1.057, 1.199, 8.338], [6.973, 10.341, 8.349], [4.412, 6.795, 5.013], [4.245, 4.676, 7.515], [9.366, 8.758, 5.161], [4.045, 2.17, 8.098], [4.424, 4.411, 11.167], [7.913, 9.271, 5.741], [8.308, 4.665, 5.918], [7.144, 5.593, 5.114], [2.264, 9.379, 8.488], [2.569, 2.184, 10.684], [2.872, 6.86, 5.733], [5.365, 10.351, 7.991], [4.692, 6.444, 9.472], [7.734, 9.245, 7.39], [4.044, 9.688, 10.446], [6.051, 6.814, 5.528], [10.43, 2.159, 10.514], [7.751, 3.126, 5.892], [6.934, 0.616, 11.179], [10.145, 7.896, 14.048], [3.644, 2.27, 15.706], [2.682, 6.265, 13.632], [1.903, 3.441, 6.978], [8.868, 4.212, 10.706], [0.908, 4.65, 6.454], [1.877, 4.389, 11.899], [4.833, 10.296, 11.76], [0.64, 10.018, 6.472], [0.274, 8.526, 5.981], [4.538, 0.976, 7.14], [1.259, 1.42, 10.007], [1.712, 7.989, 5.343], [6.43, 9.891, 12.151], [0.764, 7.481, 20.411], [2.134, 5.758, 22.166], [2.116, 0.405, 18.496], [10.107, 2.263, 21.959], [3.627, 7.648, 19.452], [2.135, 9.259, 22.169], [10.148, 2.139, 19.626], [7.292, 7.409, 18.497], [0.251, 1.068, 17.821], [4.779, 5.756, 19.851], [2.234, 4.014, 16.866], [3.6, 9.258, 23.566], [6.265, 0.515, 22.464], [7.38, 2.266, 22.167], [4.852, 5.764, 21.982], [6.265, 7.512, 22.465], [1.162, 9.097, 18.443], [4.895, 0.511, 23.939], [3.591, 7.232, 16.693], [7.71, 4.015, 23.983], [4.85, 9.232, 19.872], [3.582, 0.297, 19.935], [5.159, 1.768, 18.193], [7.377, 9.264, 22.169], [8.466, 5.525, 18.711], [3.6, 2.257, 23.566], [8.857, 2.263, 23.547], [10.149, 7.513, 23.914], [7.709, 0.516, 23.982], [10.106, 5.762, 21.959], [3.599, 5.758, 23.564], [4.852, 9.263, 21.983], [1.184, 5.793, 18.525], [2.131, 7.408, 17.874], [2.452, 7.507, 23.983], [5.729, 3.981, 20.304], [2.452, 4.008, 23.982], [4.896, 7.509, 23.94], [1.02, 0.508, 22.447], [7.267, 5.082, 16.291], [8.561, 3.912, 17.419], [1.02, 4.008, 22.444], [8.245, 2.603, 19.102], [2.452, 0.507, 23.987], [4.287, 2.455, 19.866], [8.857, 5.762, 23.547], [3.198, 7.958, 12.732], [5.666, 6.15, 18.053], [10.15, 4.01, 23.915], [0.963, 7.212, 16.131], [10.148, 0.512, 23.915], [4.896, 4.011, 23.94], [3.376, 4.439, 19.403], [4.853, 2.265, 21.983], [0.82, 0.504, 20.342], [6.119, 7.455, 20.321], [7.156, 0.868, 18.726], [6.386, 9.323, 18.451], [2.135, 2.256, 22.168], [10.149, 5.856, 19.836], [1.02, 7.509, 22.444], [8.856, 9.262, 23.547], [10.233, 9.243, 19.904], [7.379, 5.763, 22.168], [10.451, 1.45, 14.876], [0.624, 4.009, 20.362], [7.71, 7.512, 23.981], [6.265, 4.013, 22.465], [10.105, 9.262, 21.959], [7.881, 1.799, 14.45], [6.098, 0.602, 20.365], [0.157, 9.454, 15.89], [3.403, 10.397, 17.138], [10.147, 0.516, 16.275], [4.342, 4.632, 15.713], [1.728, 4.036, 18.579], [8.916, 7.777, 19.564], [5.984, 6.858, 15.212], [5.955, 0.613, 15.665], [0.229, 5.372, 13.681], [8.324, 0.321, 16.491], [7.999, 7.451, 16.557], [2.323, 2.349, 19.021], [8.847, 0.186, 19.541], [1.958, 8.727, 14.299], [7.196, 2.39, 16.832], [4.52, 1.097, 16.619], [8.238, 6.208, 14.32], [0.756, 8.311, 15.093], [4.858, 6.154, 16.39], [10.407, 3.596, 18.163], [9.35, 3.688, 15.588], [3.132, 3.7, 15.706], [2.292, 3.814, 14.405], [7.397, 6.419, 15.58], [7.315, 1.277, 15.771]]}, "structure_after_r2SCAN": {"cell_angstrom": [10.5, 10.5, 29.0], "elements": "O Si Si Si O O O Si O O O O O O O Si O O Si Si O O Si O O Si O O Si O Si O Si O Si O O O Si O O O O O Si Si O O O Si O O O O Si O O Si O O O O O Si O Si O Si Si Si O O O O Hf O O O Hf Hf O Hf O Hf Hf O O Hf O O O O Hf O O O O Hf Hf O O O Hf O O Hf O O O O Hf O Hf Hf O O Hf Hf Hf O O O O O O O O O Hf O O Hf Hf Hf Hf O O O O Hf O O O O O Al O Al O O O O O O O O O O Al O P Al O O P O P P", "tags": "000101011001010100111011011100010111100000010000100101010111101011000101121212111112222212121112122222221121222112121211212212111121221211222111111111111111111111111111", "positions_angstrom": [[7.743, 0.365, 5.347], [9.655, 6.299, 7.965], [7.18, 1.645, 6.222], [8.365, 5.653, 10.688], [1.966, 5.513, 5.549], [2.56, 4.181, 9.328], [10.245, 7.582, 7.18], [2.436, 9.249, 10.113], [1.391, 10.382, 10.646], [6.762, 8.245, 5.152], [7.498, 1.3, 7.8], [7.932, 1.637, 11.476], [8.402, 5.485, 7.315], [3.918, 9.633, 13.055], [0.429, 5.288, 7.887], [9.169, 2.67, 11.39], [3.124, 0.401, 6.573], [3.268, 7.054, 7.311], [9.483, 6.286, 13.489], [2.892, 3.716, 10.825], [7.336, 10.213, 9.873], [9.973, 4.476, 5.595], [5.132, 5.802, 10.901], [4.704, 6.846, 12.041], [5.882, 6.712, 7.14], [1.686, 4.84, 13.405], [8.961, 6.398, 12.004], [5.324, 1.108, 11.275], [1.796, 0.036, 7.443], [5.55, 1.588, 6.022], [4.544, 6.226, 7.898], [2.099, 7.944, 11.032], [3.195, 3.532, 7.99], [9.093, 6.477, 9.484], [9.228, 2.32, 14.442], [9.507, 2.869, 12.972], [6.753, 5.646, 10.774], [1.057, 1.199, 8.338], [6.973, 10.341, 8.349], [4.412, 6.795, 5.013], [4.245, 4.676, 7.515], [9.366, 8.758, 5.161], [4.045, 2.17, 8.098], [4.379, 4.334, 11.158], [7.913, 9.271, 5.741], [8.308, 4.665, 5.918], [7.144, 5.593, 5.114], [2.264, 9.379, 8.488], [2.532, 2.124, 10.666], [2.872, 6.86, 5.733], [5.365, 10.351, 7.991], [4.654, 6.418, 9.479], [7.734, 9.245, 7.39], [4.007, 9.544, 10.487], [6.051, 6.814, 5.528], [10.376, 2.045, 10.551], [7.751, 3.126, 5.892], [6.859, 0.495, 11.214], [10.035, 7.717, 14.017], [3.32, 1.923, 15.758], [2.59, 6.101, 13.673], [1.903, 3.441, 6.978], [8.807, 4.09, 10.729], [0.908, 4.65, 6.454], [1.816, 4.281, 11.901], [4.795, 10.111, 11.811], [0.64, 10.018, 6.472], [0.274, 8.526, 5.981], [4.538, 0.976, 7.14], [1.224, 1.357, 10.007], [1.712, 7.989, 5.343], [6.402, 9.719, 12.148], [0.489, 7.112, 20.463], [1.818, 5.381, 22.203], [1.86, 0.024, 18.508], [9.791, 1.886, 21.996], [3.371, 7.278, 19.465], [1.818, 8.882, 22.206], [9.88, 1.776, 19.636], [7.043, 7.03, 18.555], [-0.015, 0.696, 17.86], [4.503, 5.378, 19.875], [2.056, 3.789, 16.872], [3.284, 8.88, 23.603], [5.948, 0.137, 22.501], [7.064, 1.888, 22.204], [4.536, 5.386, 22.019], [5.948, 7.135, 22.502], [0.931, 8.711, 18.499], [4.579, 0.134, 23.976], [3.403, 6.758, 16.754], [7.394, 3.637, 24.02], [4.578, 8.86, 19.891], [3.301, -0.076, 19.97], [4.906, 1.406, 18.21], [7.061, 8.887, 22.206], [8.232, 5.172, 18.744], [3.284, 1.88, 23.603], [8.541, 1.885, 23.584], [9.833, 7.136, 23.951], [7.393, 0.138, 24.019], [9.789, 5.384, 21.996], [3.283, 5.38, 23.601], [4.536, 8.886, 22.02], [0.931, 5.445, 18.554], [1.892, 7.029, 17.843], [2.136, 7.13, 24.02], [5.446, 3.602, 20.347], [2.136, 3.63, 24.019], [4.579, 7.132, 23.976], [0.704, 0.13, 22.484], [7.107, 4.831, 16.303], [8.331, 3.585, 17.421], [0.704, 3.63, 22.481], [7.995, 2.227, 19.075], [2.136, 0.13, 24.024], [4.012, 2.078, 19.884], [8.541, 5.384, 23.584], [3.102, 7.804, 12.734], [5.451, 5.743, 18.102], [9.834, 3.632, 23.952], [0.796, 6.95, 16.085], [9.831, 0.135, 23.952], [4.579, 3.634, 23.977], [3.096, 4.069, 19.454], [4.537, 1.887, 22.02], [0.55, 0.138, 20.374], [5.837, 7.082, 20.366], [6.895, 0.489, 18.75], [6.125, 8.95, 18.495], [1.819, 1.879, 22.205], [9.9, 5.495, 19.874], [0.703, 7.131, 22.481], [8.54, 8.885, 23.584], [9.974, 8.876, 19.931], [7.063, 5.386, 22.204], [10.198, 1.15, 14.895], [0.338, 3.634, 20.397], [7.394, 7.135, 24.018], [5.948, 3.636, 22.502], [9.789, 8.885, 21.996], [7.652, 1.542, 14.449], [5.822, 0.241, 20.39], [-0.002, 9.192, 15.929], [3.19, 10.016, 17.186], [9.887, 0.219, 16.289], [4.233, 4.22, 15.732], [1.478, 3.681, 18.562], [8.648, 7.409, 19.633], [5.814, 6.576, 15.244], [5.714, 0.347, 15.659], [0.122, 5.184, 13.704], [8.065, 0.077, 16.511], [7.789, 7.199, 16.638], [2.071, 1.986, 18.988], [8.576, -0.19, 19.565], [1.842, 8.549, 14.34], [6.908, 2.153, 16.803], [4.26, 0.752, 16.624], [8.14, 6.02, 14.394], [0.624, 8.099, 15.084], [4.72, 5.76, 16.396], [10.178, 3.227, 18.168], [9.135, 3.402, 15.609], [2.943, 3.398, 15.718], [2.152, 3.601, 14.401], [7.239, 6.182, 15.615], [7.063, 1.032, 15.765]]}, "run_times": ["melt and quench of 2 cells with the learned potential PET-MAD, 64 runs (168 atoms): 2,604 to 7,128 s each on 4 vCPUs (AMD EPYC, Intel Xeon).", "r²SCAN relaxation, 127 runs (168 atoms): 114 to 1,436 s each on 16 vCPUs (AMD EPYC, Intel Xeon).", "HSE06 single point, 4 runs (168 atoms): 409 to 771 s each on 16 vCPUs (AMD EPYC, Intel Xeon)."]}